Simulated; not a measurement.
{"formula": "YTaCo", "space_group": "P4/nmm", "property": "electric field gradients and quadrupole couplings", "method": {"name": "r²SCAN", "program": "dft", "known_error": "In our tests on 74 crystals, 83 quadrupole couplings of various elements lay typically 10% from the measured ones, and within 25% four times in five, though small ones can be far off."}, "notes": ["The gradients are for atoms at rest. Vzz is the tensor's principal value of largest size. A coupling is the size of eQVzz/h, for the isotope's tabulated quadrupole moment Q (Stone, IAEA, INDC(NDS)-0833, 2021).", "Spin–orbit coupling is left out, which can move the gradients at and beside Ta. In our tests it moved some heavy elements' by next to nothing, and Bi's in Bi₂Se₃ by over half.", "The remaining notes are on the crystal's structure and ground state.", "r²SCAN puts the magnetic metals Cr, Fe and Co too low in energy beside many of their compounds, so one that has been made can seem unstable, most of all where that element is among its competing phases."], "caution": "Some of these results are doubtful; see the notes after them.", "structure": {"origin_choice": 2, "cell": {"a": 4.357, "c": 6.262}, "sites": [["Y", "2c", 0.25, 0.25, 0.3749], ["Ta", "2a", 0.75, 0.25, 0], ["Co", "2c", 0.25, 0.25, 0.8182]], "relaxed_in": "r²SCAN", "starting_structure": "a calculated one from the Alexandria database"}, "values": {"sites": {"Y": {"Vzz_1e21_V_per_m2": -1.66, "asymmetry": 0.0}, "Ta": {"Vzz_1e21_V_per_m2": 17.6, "asymmetry": 0.0, "isotope": "181Ta", "quadrupole_coupling_size_MHz": 1352, "highest_NQR_line_MHz": 290}, "Co": {"Vzz_1e21_V_per_m2": -3.44, "asymmetry": 0.0, "Vzz_axis": "along c", "isotope": "59Co", "quadrupole_coupling_size_MHz": 34.9, "highest_NQR_line_MHz": 7.49}}}, "ground_state": {"method": "r²SCAN", "program": "dft", "energy_above_hull_meV_per_atom": 45, "magnetic_order": "none"}, "notes_on_the_results": {"notes": ["By Löwdin's projections, Co's d orbitals hold 7.88 electrons, and dxy + dx²−y² − (dxz + dyz)/2 − dz² is −0.19, with z along the axis of Vzz. These counts move charge from anions to cations, so they compare only between sites with like neighbours, and to about 0.03 electron. A positive imbalance makes Vzz more positive, but uneven p orbitals, which aren't counted, often outweigh it.", "At Y and Ta, a coarser mesh of k-points may change the gradient by up to a quarter, or by 0.04 × 10²¹ V/m² where it is small."]}, "run_times": {"this_property": ["r²SCAN single point with electric field gradients (6 atoms, 3,380 k-points): 13 s on 16 vCPUs (AMD EPYC).", "r²SCAN single point with electric field gradients (6 atoms, 1,620 k-points): 23 s on 4 vCPUs (AMD EPYC).", "r²SCAN single point (6 atoms, 720 k-points): 13 s on 4 vCPUs (AMD EPYC).", "Together these used 5.9 vCPU-minutes."]}}